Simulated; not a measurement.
{"formula": "YGa2Bi", "space_group": "P4/mmm", "property": "relaxed structure and formation energy", "method": {"name": "r²SCAN", "program": "our DFT code", "known_error": "On compounds other than oxides and halides in our tests, it missed measured formation enthalpies by 0.06 eV per atom and volumes by 1.6% on average. Its competing phases and elements may have used any of our builds. Put on one zero, their energies agreed within 0.13 meV per atom in nine of ten, but about one magnetic run in fifty ended in another state."}, "notes": ["A learned potential took the relaxation's first steps, and DFT finished it. No distortion of lower symmetry was looked for, except any that an order of spins or orbitals brings, so the crystal may be unstable against one.", "The values with spin–orbit coupling rest on a further run, with no atom moved. All the others leave it out. In our tests on six compounds, our DFT code and VASP differed by 0.01 eV per atom on average in the coupling's effect on the formation energy.", "The hull is built from a list of measured and predicted phases of these elements, in the same method. Most of those were relaxed by a learned potential and then loosely by DFT, which in a few left the potential's cell as it was.", "In our tests the cohesive energies of 22 transition metals missed by 0.4 eV per atom on average, and a compound carries its elements' errors in proportion.", "Without spin–orbit coupling, which lowers free atoms of Tl, Pb, Bi and Po, the cohesive energy is too high.", "The states at the Fermi level are averaged over about 0.1 eV.", "The formation energy is relative to hcp Y (ferromagnetic in r²SCAN, unlike the real metal; the moments lower that metal by about 40 meV per Y atom), α-Ga and rhombohedral Bi.", "Our list of phases has no other structure of this formula, so none was compared."], "values": {"formation_energy_eV_per_atom": -0.418, "energy_above_hull_meV_per_atom": 166, "cohesive_energy_eV_per_atom": 3.44, "band_gap_eV": 0.0, "states_at_fermi_level_per_eV_per_atom": 0.27, "unenhanced_sommerfeld_coefficient_mJ_per_K2_per_mol_of_atoms": 0.65, "density_g_per_cm3": 7.86, "volume_Å3_per_atom": 23.1, "magnetic_order": "none", "formation_energy_with_spin_orbit_eV_per_atom": -0.401, "band_gap_with_spin_orbit_eV": 0.0, "states_at_fermi_level_with_spin_orbit_per_eV_per_atom": null, "dimensions_of_bonding": 3, "is_polar": false, "nearest_neighbours_Å": {"Ga–Bi": 3.17, "Y–Ga": 3.17}, "neighbours": {"Y": "8 Ga at 3.17 Å and 4 Bi at 3.25 Å [cuboctahedron]", "Ga": "4 Y at 3.17 Å, 4 Bi at 3.17 Å and 4 Ga at 3.25 Å [cuboctahedron]", "Bi": "8 Ga at 3.17 Å and 4 Y at 3.25 Å [cuboctahedron]"}, "lowest_mixture_of_other_formulas": [{"formula": "Y2Ga5", "space_group": "C2/m", "share_of_atoms": 0.5, "formation_energy_eV_per_atom": -0.669, "structure_is_by_analogy": true}, {"formula": "GaBi", "space_group": "F-43m", "share_of_atoms": 0.286, "formation_energy_eV_per_atom": -0.025, "structure_is_from": "the Materials Project"}, {"formula": "YBi", "space_group": "Fm-3m", "share_of_atoms": 0.214, "formation_energy_eV_per_atom": -1.128, "structure_is_from": "the Materials Project"}], "energy_above_that_mixture_meV_per_atom": 166}, "structure": {"cell": {"a": 4.598, "c": 4.37}, "sites": [["Y", "1a", 0, 0, 0], ["Ga", "2e", 0, 0.5, 0.5], ["Bi", "1c", 0.5, 0.5, 0]], "relaxed_in": "r²SCAN", "before_relaxation": {"source": "a calculated one from the Alexandria database", "space_group": "P4/mmm", "cell": {"a": 4.638, "c": 4.391}, "sites": [["Y", "1a", 0, 0, 0], ["Ga", "2e", 0, 0.5, 0.5], ["Bi", "1c", 0.5, 0.5, 0]]}}, "notes_on_the_results": {"notes": ["No moments survive from a start with parallel spins.", "No value is given for the states at the Fermi level with spin–orbit coupling, since the k-mesh may be too coarse for them."]}, "run_times": {"relaxation_and_ground_state": ["The learned potential PET-MAD, first guess at the structure, which DFT may not use (4 atoms): 8 s on 4 vCPUs (AMD EPYC).", "Our DFT code, r²SCAN single point, 3 runs (4 atoms): from 5 s (360 k-points, light settings) to 9 s (96 k-points, spin-polarised) on 4 vCPUs, summing to 20 s.", "Our DFT code, r²SCAN relaxation (4 atoms, 384 k-points, 5 steps): 9 s on 4 vCPUs (Intel Xeon).", "Our DFT code, r²SCAN relaxation (4 atoms, 2,200 k-points, 4 steps): 6 s on 16 vCPUs (AMD EPYC).", "Our DFT code, r²SCAN single point with band energies (4 atoms, 432 k-points, bands at 228 k-points): 18 s on 4 vCPUs (Intel Xeon).", "Our DFT code, r²SCAN single point with density of states (4 atoms, 1,458 k-points): 12 s on 4 vCPUs (AMD EPYC).", "Our DFT code, r²SCAN+SOC single point with density of states (4 atoms, 1,458 k-points): 16 s on 16 vCPUs (AMD EPYC).", "Together these used 10 vCPU-minutes."]}}